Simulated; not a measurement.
{"formula": "BiB3O6", "space_group": "Pca2_1", "property": "dielectric response", "method": {"name": "r²SCAN perturbation theory, at 0 K", "program": "dft", "known_error": "In our tests of r²SCAN on salts of Pb or Bi, without spin–orbit coupling, the static permittivity was typically 17% from the measured one and up to 68% (12 crystals), and no electronic permittivity under 10 was compared with a measurement."}, "notes": ["r²SCAN can greatly overstate the polar distortion of a salt of Pb or Bi, and the frequencies and the static permittivity may then be well off.", "The indices and the reflectance, at normal incidence, hold well below the gap and above the vibrations, and the polarisability is by Clausius and Mossotti's relation. A single permittivity is a mean over directions, and the single index and the reflectance follow from the mean electronic permittivity. The principal indices are listed lowest first, and the birefringence is their spread.", "Tensors have x along a and y in the plane of a and b, and a Born tensor is that of the atom at its site's listed position, with a row for each direction of the field. An element's sites are numbered in the structure's order.", "The listed frequencies are harmonic, at Γ and transverse, with each degenerate set given once. Stability away from Γ wasn't calculated.", "The static permittivity is for a cell that keeps its shape, so it leaves out any part from a piezoelectric strain.", "The remaining notes are on the crystal's structure and ground state.", "With spin–orbit coupling a gap in r²SCAN is usually too narrow, so it needn't be nearer the real one than the gap without."], "structure": {"cell": {"a": 18.464, "b": 4.461, "c": 4.288}, "sites": [["Bi", "4a", 0.1622, 0.1548, 0], ["B", "4a", 0.0016, 0.8245, 0.0808], ["B", "4a", 0.0723, 0.6717, 0.5529], ["B", "4a", 0.2128, 0.634, 0.5298], ["O", "4a", 0.0181, 0.8722, 0.7263], ["O", "4a", 0.0602, 0.3617, 0.628], ["O", "4a", 0.0679, 0.7365, 0.2231], ["O", "4a", 0.1458, 0.7572, 0.6621], ["O", "4a", 0.2116, 0.3093, 0.5374], ["O", "4a", 0.2244, 0.7466, 0.2114]], "relaxed_in": "r²SCAN", "starting_structure": "a calculated one from the Materials Project"}, "values": {"static_permittivity": 20.0, "electronic_permittivity": 4.15, "ionic_permittivity": 15.9, "refractive_index": 2.04, "principal_refractive_indices": [2.013, 2.031, 2.069], "birefringence": 0.056, "reflectance_below_the_gap": 0.117, "electronic_polarisability_Å3_per_formula_unit": 10.8, "static_permittivity_tensor": [[17.1, 0, 0], [0, 16.3, 0], [0, 0, 26.8]], "electronic_permittivity_tensor": [[4.05, 0, 0], [0, 4.13, 0], [0, 0, 4.28]], "born_charges_e": [{"site": "Bi", "mean": 4.68, "tensor": [[4.26, 0.39, 0.33], [0.15, 4.54, -0.18], [0.46, -0.2, 5.24]]}, {"site": "B1", "mean": 2.75, "tensor": [[3.42, 0.21, -0.05], [0.24, 2.29, -0.04], [-0.13, -0.06, 2.52]]}, {"site": "B2", "mean": 2.72, "tensor": [[2.71, -0.17, -0.08], [0.11, 2.79, -0.22], [0.15, -0.1, 2.67]]}, {"site": "B3", "mean": 2.41, "tensor": [[1.97, -0.15, 0.12], [-0.03, 2.86, -0.01], [-0.37, -0.13, 2.4]]}, {"site": "O1", "mean": -1.93, "tensor": [[-1.8, 0.46, 0.41], [0.39, -1.86, 0.16], [0.3, 0.12, -2.13]]}, {"site": "O2", "mean": -2.14, "tensor": [[-2.47, -0.44, -0.34], [-0.47, -2.44, 0.31], [-0.37, 0.23, -1.5]]}, {"site": "O3", "mean": -2.05, "tensor": [[-2.33, -0.01, -0.29], [0, -1.57, 0.47], [-0.13, 0.46, -2.25]]}, {"site": "O4", "mean": -2.03, "tensor": [[-2.29, -0.01, -0.13], [0.08, -2.04, -0.59], [0.03, -0.66, -1.77]]}, {"site": "O5", "mean": -2.37, "tensor": [[-1.88, 0.07, 0.13], [0.02, -2.37, 0.14], [0.32, 0.18, -2.87]]}, {"site": "O6", "mean": -2.03, "tensor": [[-1.58, 0.38, 0.11], [0.43, -2.21, 0.35], [0.15, 0.44, -2.31]]}], "infrared_active_frequencies_cm-1": [47, 50, 73, 74, 100, 113, 113, 118, 121, 128, 168, 185, 206, 231, 232, 237, 247, 252, 296, 304, 314, 329, 330, 362, 394, 394, 395, 403, 417, 467, 488, 489, 498, 499, 499, 529, 532, 546, 567, 580, 603, 606, 609, 621, 624, 633, 667, 700, 705, 721, 734, 741, 748, 767, 778, 788, 789, 806, 810, 811, 871, 878, 878, 886, 900, 901, 930, 930, 934, 945, 958, 968, 974, 984, 1007, 1008, 1025, 1039, 1040, 1040, 1043, 1085, 1086, 1090, 1126, 1247, 1328], "permittivity_that_each_adds": [0.17, 0.93, 0.1, 0.0, 4.48, 0.45, 2.06, 2.8, 0.06, 0.17, 0.27, 0.34, 0.05, 0.64, 0.3, 0.12, 0.03, 0.0, 0.01, 0.21, 0.0, 0.04, 0.01, 0.11, 0.01, 0.01, 0.01, 0.01, 0.02, 0.01, 0.0, 0.01, 0.04, 0.01, 0.01, 0.04, 0.01, 0.0, 0.02, 0.01, 0.0, 0.06, 0.0, 0.0, 0.01, 0.15, 0.0, 0.06, 0.04, 0.05, 0.0, 0.11, 0.18, 0.03, 0.11, 0.0, 0.06, 0.01, 0.01, 0.08, 0.11, 0.01, 0.13, 0.11, 0.0, 0.05, 0.0, 0.08, 0.08, 0.0, 0.07, 0.11, 0.02, 0.02, 0.01, 0.06, 0.12, 0.06, 0.0, 0.03, 0.07, 0.0, 0.09, 0.0, 0.02, 0.11, 0.0], "other_optical_frequencies_cm-1": [72, 76, 92, 127, 227, 273, 295, 338, 366, 414, 467, 514, 532, 559, 590, 617, 632, 708, 727, 770, 803, 874, 917, 954, 980, 1010, 1036, 1074, 1091, 1128], "highest_polar_longitudinal_frequency_cm-1": 1331}, "measured": ["Measured on BiB3O6 (monoclinic, C2): electronic permittivity 3.3 (single crystal, along c, 300 K, polarized IR reflectivity).", "Measured on BiB3O6 (monoclinic, C2): electronic permittivity 2.9 (single crystal, along b, 300 K, polarized IR reflectivity).", "Measured on Bi(BO2)3 (C2): highest zone-centre phonon 1484 cm⁻¹ (single crystal, 300 K, polarized infrared reflectivity).", "Measured on BiB3O6 (C2): refractive index 1.784 (single crystal, at 1064 nm, middle principal value, 298 K).", "Measured on BiB3O6 (C2): refractive index 1.7854 (single crystal, middle principal value).", "Measured on Bi(BO2)3 (C2): refractive index 1.9518 (at 589 nm, greatest principal value).", "Measured on BiB3O6 (α, C2): static permittivity 12 (single crystal, 298 K, eps11 component, constant stress, impedance method).", "Measured on BiB3O6 (α, C2): static permittivity 12 (single crystal, 298 K, component eps11, constant stress).", "Measured on BiB3O6 (α, C2): static permittivity 13.8 (single crystal, 298 K, component eps33, constant stress)."], "ground_state": {"method": "r²SCAN", "program": "dft", "energy_above_hull_meV_per_atom": 0, "magnetic_order": "none"}, "notes_on_the_results": {"notes": ["Of the 15.9 that the ions add to the mean permittivity, 4.48 comes from the vibration at 100 cm⁻¹ (kinetic energy 48% O, 36% Bi and 16% B), 2.80 from that at 118 cm⁻¹ (49% O, 37% Bi and 14% B) and 2.06 from that at 113 cm⁻¹ (51% O, 30% Bi and 18% B). The lowest vibration that adds 0.1 or more is at 47 cm⁻¹ (92% Bi), and adds 0.17. The polar vibrations' mean frequency, weighted by what each adds and taken over inverse squares, is 107 cm⁻¹.", "The lowest optical vibration's kinetic energy is 92% Bi, and the highest one's 66% B and 34% O.", "The remaining notes are on the crystal's structure and ground state.", "Without spin–orbit coupling, a wide gap in r²SCAN of an oxide of Bi is typically within about 10% of the measured edge of absorption."]}, "run_times": {"this_property": ["r²SCAN DFPT Γ-point phonons, permittivity and Born charges with their ground state (40 atoms, 30 k-points, further k-points of its own for the field's response): 2.3 min on 16 vCPUs (AMD EPYC)."]}}